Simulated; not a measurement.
{"formula": "Y4Se2S", "space_group": "R-3m", "property": "surface energy and work function", "of": {"face": "(0 0 0 1)", "termination": "Y, with Se at 1.84 Å beneath it as cut"}, "method": {"name": "r²SCAN+rVV10 on a slab", "program": "dft", "known_error": "In our r²SCAN tests on four faces of Fe and Ni, work functions were 0.25 to 1.0 eV too low, and Fe's mean surface energy matched measurement; other magnets' are untested."}, "notes": ["The slab was started in the crystal's magnetic order, and no other was tried at the face.", "The surface stress is rough: in our test on one face of a metal, it went from 0.8 to 1.9 N/m with the mesh and the thickness.", "The cut breaks 22.8 Y–Y (3.58 Å) bonds per nm², for the two new faces together.", "The slab is bare and stoichiometric. A learned potential (PET-OMat) chose its cut and starting positions, from which r²SCAN+rVV10 relaxed it. A reconstruction may have been missed, and no other thickness was tried.", "The remaining notes are on the crystal's structure and ground state.", "r²SCAN+rVV10 can give a metal moments that are too large, or that the real one lacks, and can choose the wrong order."], "caution": "The crystal's structure or ground state is in some doubt; see the notes after the results.", "structure": {"cell": {"a": 3.899, "c": 39.4}, "sites": [["Y", "6c", 0, 0, 0.1314], ["Y", "6c", 0, 0, 0.2938], ["Se", "6c", 0, 0, 0.418], ["S", "3a", 0, 0, 0]], "relaxed_in": "r²SCAN+rVV10", "starting_structure": "a calculated one from the Alexandria database", "slab": {"atoms": 7, "thickness_A": 13.1, "surface_cell": {"a": 3.9, "b": 3.9, "gamma": 120.0}}}, "values": {"surface_energy_J_per_m2": 1.28, "work_function_eV": 3.55, "tensile_surface_stress_averaged_over_directions_N_per_m": 0.4, "outer_atoms_move_out_from_slab_middle_A": {"Y": -0.11}}, "ground_state": {"method": "r²SCAN+rVV10", "program": "dft", "energy_above_hull_meV_per_atom": 7, "magnetic_order": "ferromagnetic", "kind_of_order_is_decided_in_this_method": false}, "notes_on_the_results": {"notes": ["The remaining notes are on the crystal's structure and ground state.", "The magnetic order is undecided, since the lowest states are too close to rank with confidence."]}, "run_times": {"this_property": ["The learned potential PET-OMat, first guess at the structure, which DFT may not use (7 atoms): 9 s on 4 vCPUs (Intel Xeon).", "The learned potential PET-OMat, screening and relaxations of candidate slabs, 3 runs (at most 96 atoms): from 16 s (1 face) to 2.3 min (15 faces) on 16 vCPUs, summing to 3.2 min.", "r²SCAN+rVV10 relaxation in a fixed cell, 5 runs (spin-polarised, cell with vacuum): from 42 s (7 atoms, 100 k-points, 5 steps) to 10 min (28 atoms, 30 k-points, 5 steps) on 16 vCPUs, summing to 29 min.", "r²SCAN+rVV10 single point, 8 runs (spin-polarised): from 12 s (7 atoms, 196 k-points, cell with vacuum) to 8.4 min (56 atoms, 35 k-points, cell with vacuum) on 16 vCPUs (AMD EPYC), summing to 21 min.", "Together these used 14 vCPU-hours.", "These runs were for 4 cuts of its faces together."]}}